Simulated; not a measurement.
{"property": "binding of a point defect to a dislocation", "host": "CdTe", "host_structure": "zinc-blende", "dislocation": "perfect screw dislocation", "burgers_vector": "1/2⟨110⟩, 4.64 Å long", "line": "⟨110⟩", "form": "shuffle set, in the middle of a six-membered ring (rings as seen along the line)", "defect": "interstitial Cl", "series": ["Interstitials at the perfect screw dislocation (shuffle set) in CdTe, by defect", "Interstitial Cl at the dislocations of CdTe, by dislocation"], "definition": "The defect's energy in the perfect crystal less that at its best place found at the core, each over the same cell without it, so that a positive value means attraction. The defect is defined by the atoms added and removed, and may take any shape. The main value has the Fermi level at the middle of each method's own gap, and on each side the charge that HSE06 makes stable there, among those found. The cores' own bands keep their filling.", "cell": "A periodic cell of 576 atoms, 18.5 Å long along the line, has two straight dislocations of opposite sign. Each lies 23 Å from the nearest other, and the cell was strained to cancel its mean stress, except along the line. They were begun undissociated, and the cell is too small for widely split partials. One dislocation takes the defect.", "method": "Plane-wave PAW DFT in our DFT code, at 0 K, with no vibrations or spin–orbit coupling. Every run has a cutoff of 330 eV (the middle of its fade, and below the program's default for many elements), with our DFT code's larger frozen core for Cd and Te, and Gaussian smearing of 0.01 eV. r²SCAN relaxed the structures, at its own lattice. The values in HSE06 and a dielectric-dependent r²SCAN hybrid (13.3% exact exchange, which is 1/ε∞ in r²SCAN) are single points on those. Each supercell's energy follows our DFT code's search for lower electronic states, magnetic ones included. The reference is a perfect supercell of 576 atoms with the same length along the line. Forces are under 0.02 eV/Å, at the k-point (¼, ¼, ¼). Charged cells have Kumagai and Oba's correction, with r²SCAN's static permittivity (a mean of 10.7), and the two cells are aligned by the potential at the atoms farthest from the cores. A charge counts only where our own test finds its carriers bound to the defect, and not spread through the cell or along a core. A carrier that only a hybrid's own relaxation would trap is missed.", "search": "At the core the learned potential PET-MAD made 96 relaxations, from unlike hollows and other places and from random leaps. At each charge of the main search another learned potential relaxed 76 starts. DFT relaxed 24 structures: the lowest of those, and at other charges its own lowest and some with a bond opened. The perfect crystal was searched likewise, with 14 in DFT.", "known_errors": "This kind of calculation missed its small check against measurements. In Si, r²SCAN binds neutral O 44% and neutral B 90% more strongly than measured, and neutral Au 53% more weakly, though measurements average over sites. A weaker check of sites, mostly against images of nitride alloys, passed with 9 of 10: in eight cases in GaN, AlN and diamond (four from one experiment) r²SCAN puts the solute on the observed side of the core, as its size alone would, and in GaN it picks the dislocation that gathers more Al, but not the one that gathers more Mg. Binding energies in other hosts, and the charge levels, are unchecked. In 15 repeats, a cell with 1.8 times the atoms changed r²SCAN's binding by 0.025 eV (3%) on average, and by up to 0.08 eV (20%) for a charged dopant in GaAs. In 5, a longer line changed it by 0.016 eV (1%) on average. In 29 random cases, two searches from different seeds, one twice as wide and neither with exchanges of atoms, gave main values within 0.05 eV in 25. For a vacancy and an interstitial in SiC they differed by 0.6 and 0.7 eV (19 and 66%). In 6 cases the energy at some charge differed by over 0.1 eV, so the other charges and the levels are less sure. On 67 bindings in 14 semiconductors, r²SCAN in VASP differed by 0.024 eV (2%) on average, and at most by 0.18 eV (43%), for Cu in InP. That leaves out five in which VASP ended in another spin state, and those in which it gave no value. In 58 tests of r²SCAN, PBEsol and RPBE on small cells, these settings gave forces within 0.5% of those at 600 eV with the default cores.", "doubts": ["Some of these results are doubtful; see the notes after them."], "charge": {"at_the_core": 1, "in_the_perfect_crystal": -1}, "binding_energy_eV": {"r²SCAN": 1.39, "HSE06": 1.71, "dielectric-dependent r²SCAN hybrid": 1.51}, "agreement": "All find attraction. They span 0.32 eV, or 21% of their mean size.", "by_charge": {"+3": {"r²SCAN at the core": "3 Cd at 2.66–2.75 Å, 0.0 μB, but not stable while the clean core is neutral, so the core itself may hold these carriers", "r²SCAN in the perfect crystal": "leaves holes in a band"}, "+2": {"r²SCAN at the core": "3 Cd at 2.63–2.79 Å, 1.0 μB, but not stable while the clean core is neutral, so the core itself may hold these carriers", "r²SCAN in the perfect crystal": "not calculated"}, "+1": {"r²SCAN at the core": "2 Cd at 2.62–2.63 Å, 0.0 μB", "r²SCAN in the perfect crystal": "3 Cd + 1 Te at 2.64–3.14 Å, 0.0 μB", "binding_eV": {"r²SCAN": 1.74, "HSE06": 1.81}}, "0": {"r²SCAN at the core": "2 Cd at 2.56–2.60 Å, 1.0 μB", "r²SCAN in the perfect crystal": "2 Cd + 1 Te at 2.55–2.99 Å, 1.0 μB", "binding_eV": {"r²SCAN": 1.64}}, "−1": {"r²SCAN at the core": "2 Cd at 2.56–2.57 Å, 0.0 μB", "r²SCAN in the perfect crystal": "4 Cd at 2.73 Å, 0.0 μB", "binding_eV": {"r²SCAN": 0.8, "HSE06": 1.01}}}, "charge_levels": {"about": "Transitions between the charges that count, in eV above the perfect crystal's valence edge, so with no shallow, hydrogen-like ones. HSE06 has only the charges that r²SCAN makes stable, or nearly so, in or near its gap, at the core or in the crystal. The core's are given only within the window in which the clean core stays neutral, as judged by the clean array's bands and by opening a bond to trap two carriers. Here it's narrowed by a deeper trap, which separate runs found by relaxing a guest's charged form without the guest.", "r²SCAN": {"crystal's_gap": 1.17, "in_the_perfect_crystal": {"+1/−1": 0.41}, "window": [0.12, 1.07], "at_the_core": {"+1/0": 0.8, "0/−1": 0.96}, "binding_eV_with_the_Fermi_level_at_the_window's_ends": [1.74, 0.8]}, "HSE06": {"crystal's_gap": 1.52, "in_the_perfect_crystal": {"+1/−1": 0.71}, "window": [0.25, 1.41], "at_the_core": {"+1/0": 1.08, "0/−1": 1.13}, "binding_eV_with_the_Fermi_level_at_the_window's_ends": [1.81, 1.01]}}, "by_place": {"about": "r²SCAN's binding at each unlike place that it relaxed, with the charge −1 there and in the perfect crystal. It leaves out 2 where the defect didn't hold that charge or the other dislocation changed, which may be lower.", "columns": ["x from the core's middle (Å)", "y", "the clean site's volume (% over the crystal's)", "nearest atoms", "binding (eV)"], "rows": [[0.4, 2.2, -0.6, "2 Cd at 2.56–2.57 Å", 0.8], [0.6, 2.6, -0.6, "2 Cd at 2.56 Å", 0.79], [0.2, 1.8, -0.8, "3 Cd at 2.55–3.15 Å", 0.73]]}, "structures_in_r²SCAN": {"about": "Of the main states. Atoms are given in Å from the guest, with z along the line, and at the core y normal to {111}. The crystal's nearest neighbours are 2.84 Å apart. An interstitial's clean site is the six nearest atoms of the clean cell. A Löwdin charge depends on its basis, and suits only a comparison of the two places.", "clean_core": {"period_ang": 4.64, "in_9.27_ang_of_line": {"rings_of_3_4_5_or_7_atoms": {}, "atoms_without_their_four_usual_neighbours": {}}, "shortest_and_longest_bonds_ang": {"Cd–Te": [2.8, 3.01]}, "least_and_greatest_bond_angle_deg": [89, 134]}, "at_the_core": {"ang_from_the_core's_middle": 2.5, "clean_site's_Voronoi_volume_percent_over_the_crystal's": -0.6, "electron's_potential_energy_at_the_clean_site_over_the_far_atoms'_eV": -0.02, "nearest_atoms": "2 Cd at 2.62–2.63 Å", "host_atoms_that_moved_over_0.3_bonds": 2, "Lowdin_charge_e": -0.69, "moment_added_to_the_cell_muB": 0.0, "charge_correction_eV": 0.06, "atoms": ["Cl 0.00 0.00 0.00", "Cd -1.36 0.86 -2.07", "Cd -1.22 0.79 2.19", "Te 0.79 -0.64 -3.22", "Cd 3.23 0.46 -1.64", "Cd 0.52 -3.13 2.40", "Te 0.41 -0.59 3.97", "Te -1.00 3.54 1.92", "Te -3.77 -0.45 -1.91", "Cd 0.66 -3.48 -2.58", "Te 4.28 -0.47 0.86", "Te 1.86 -4.05 -0.05", "Cd 3.00 0.44 3.35", "Te -0.98 3.53 -2.68", "Te 3.06 3.22 -0.92", "Te -3.73 -0.38 2.68", "Te -1.99 -4.08 1.34", "Cd -3.37 -3.21 -1.08", "Cd 1.73 4.25 1.46", "Cd -2.39 4.47 -0.36"]}, "in_the_perfect_crystal": {"nearest_atoms": "4 Cd at 2.73 Å", "host_atoms_that_moved_over_0.3_bonds": 0, "Lowdin_charge_e": -0.7, "moment_added_to_the_cell_muB": 0.0, "charge_correction_eV": 0.06, "atoms": ["Cl 0.00 0.00 0.00", "Cd 1.29 -0.91 2.23", "Cd 1.29 -0.91 -2.23", "Cd 0.00 2.73 0.00", "Cd -2.57 -0.91 0.00", "Te -1.41 -2.00 2.44", "Te -1.41 -2.00 -2.44", "Te 1.41 2.00 2.44", "Te 1.41 2.00 -2.44", "Te 2.82 -2.00 0.00", "Te -2.83 2.00 0.00"]}}, "notes_on_the_results": {"doubts": ["Atoms over two bonds from the defect moved by up to 0.8 Å, so the core has shifted or been rebuilt, and the value holds for one defect in each 19 Å of line."]}, "run_times": ["r²SCAN relaxation of the host alone in the dipole's cell, with a search for lower electronic states, in our DFT code (576 atoms): 68 s on one H100.", "a search of a defect's sites and shapes, with the learned potential PET-MAD, 2 runs (576 atoms): 287 to 507 s each on 16 vCPUs (AMD EPYC, AMD EPYC 9755).", "r²SCAN relaxation of the defect in the dipole's cell, with a search for lower electronic states, in our DFT code, 24 runs (577 atoms): 72 to 222 s each on one H100.", "relaxations with a learned potential, and not DFT, 11 runs (577 atoms): 11 to 30 s each on one shared H100.", "r²SCAN relaxation of the host after the guest has left, in the dipole's cell, with a search for lower electronic states, in our DFT code, 10 runs (576 atoms): 76 to 127 s each on one H100.", "HSE06 single point of the defect in the dipole's cell, with a search for lower electronic states, in our DFT code, 3 runs (577 atoms): 169 to 181 s each on one H100.", "HSE06 single point of the host alone in the dipole's cell, with a search for lower electronic states, in our DFT code (576 atoms): 155 s on one H100.", "r²SCAN relaxation of carriers that the clean core traps, in the dipole's cell, with a search for lower electronic states, in our DFT code (576 atoms): 76 s on one H100.", "r²SCAN relaxation of carriers that the clean core traps, in the dipole's cell, with a search for lower electronic states, in our DFT code (576 atoms): 81 s on one H200.", "dielectric-dependent r²SCAN hybrid single point of the defect in the dipole's cell, with a search for lower electronic states, in our DFT code (577 atoms): 248 s on one H100.", "dielectric-dependent r²SCAN hybrid single point of the host alone in the dipole's cell, with a search for lower electronic states, in our DFT code (576 atoms): 225 s on one H100.", "r²SCAN relaxation of the host alone in the perfect supercell, with a search for lower electronic states, in our DFT code (576 atoms): 61 s on one H100.", "r²SCAN relaxation of the defect in the perfect supercell, with a search for lower electronic states, in our DFT code, 11 runs (577 atoms): 68 to 250 s each on one H200.", "r²SCAN relaxation of the defect in the perfect supercell, with a search for lower electronic states, in our DFT code, 3 runs (577 atoms): 84 to 143 s each on one H100.", "HSE06 single point of the defect in the perfect supercell, with a search for lower electronic states, in our DFT code (577 atoms): 137 s on one H200.", "HSE06 single point of the host alone in the perfect supercell, with a search for lower electronic states, in our DFT code (576 atoms): 135 s on one H200.", "HSE06 single point of the defect in the perfect supercell, with a search for lower electronic states, in our DFT code (577 atoms): 164 s on one H100.", "dielectric-dependent r²SCAN hybrid single point of the defect in the perfect supercell, with a search for lower electronic states, in our DFT code (577 atoms): 206 s on one H200.", "dielectric-dependent r²SCAN hybrid single point of the host alone in the perfect supercell, with a search for lower electronic states, in our DFT code (576 atoms): 201 s on one H200."]}